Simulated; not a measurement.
{"formula": "Fe3RhAs8", "space_group": "P2/m", "property": "Bader charges", "method": {"name": "r²SCAN, with Bader's analysis of the density", "program": "our DFT code", "known_error": "In our tests on over 100 crystals, our DFT code's and VASP's mean charges of an element differed by 0.01 e in the median, and by about 0.3 e at most, in perchlorates, where our DFT code's match a calculation with all the electrons."}, "notes": ["Sites are numbered by element in the order of the structure's list, and are given only where an element's atoms differ by 0.05 e or more.", "A Bader charge is not an oxidation state: in a salt it's usually smaller, and in an alloy it also counts how the atoms share the space.", "Our own script averages the atoms' charges, and gives any maximum of the density on a bond between two like atoms of a non-metal or metalloid to those atoms.", "Electrons between the atoms, as in an electride, count as an atom's unless the density has a maximum there.", "The remaining notes are on the crystal's structure and ground state.", "r²SCAN puts the magnetic metals Cr, Fe and Co too low in energy beside many of their compounds, so one that has been made can seem unstable, most of all where that element is among its competing phases.", "r²SCAN can give a metal moments that are too large, or that the real one lacks, and can choose the wrong order."], "values": {"mean_charges_e": {"Fe": 0.35, "Rh": -0.1, "As": -0.12}, "charges_of_unlike_sites_e": {"As1": -0.11, "As2": -0.18, "As3": -0.18, "As4": -0.01}, "mean_basin_volumes_Å3": {"Fe": 10.9, "Rh": 15.5, "As": 17.7}}, "structure": {"cell": {"a": 5.282, "b": 2.977, "c": 12.051, "beta": 90.05}, "sites": [["Fe", "1a", 0, 0, 0], ["Fe", "2n", 0.4985, 0.5, 0.7523], ["Rh", "1c", 0, 0, 0.5], ["As", "2m", 0.179, 0, 0.6895], ["As", "2m", 0.1822, 0, 0.1789], ["As", "2n", 0.32, 0.5, 0.933], ["As", "2n", 0.3355, 0.5, 0.4277]], "relaxed_in": "r²SCAN", "starting_structure": "a calculated one, made by putting other elements into a structure from the Materials Project or the Crystallography Open Database and relaxing it with the learned potential PET-OMat"}, "ground_state": {"method": "r²SCAN", "program": "our DFT code", "energy_above_hull_meV_per_atom": 18, "magnetic_order": "ferrimagnetic"}, "run_times": {"this_property": ["Our DFT code, r²SCAN single point with Bader charges (24 atoms, 240 k-points, spin-polarised): 6.3 min on 16 vCPUs (AMD EPYC)."]}}